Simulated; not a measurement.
{"formula": "YPdGa2Al", "space_group": "I-4m2", "property": "Bader charges", "method": {"name": "r²SCAN, with Bader's analysis of the density", "program": "our DFT code", "known_error": "In our tests on over 100 crystals, our DFT code's and VASP's mean charges of an element differed by 0.01 e in the median, and by about 0.3 e at most, in perchlorates, where our DFT code's match a calculation with all the electrons."}, "notes": ["A Bader charge is not an oxidation state: in a salt it's usually smaller, and in an alloy it also counts how the atoms share the space.", "Our own script averages the atoms' charges, and gives any maximum of the density on a bond between two like atoms of a non-metal or metalloid to those atoms.", "Electrons between the atoms, as in an electride, count as an atom's unless the density has a maximum there."], "structure": {"cell": {"a": 4.04, "c": 11.096}, "sites": [["Y", "2a", 0, 0, 0], ["Pd", "2c", 0, 0.5, 0.25], ["Ga", "4e", 0, 0, 0.3907], ["Al", "2d", 0, 0.5, 0.75]], "relaxed_in": "r²SCAN", "starting_structure": "a calculated one from the Alexandria database"}, "values": {"mean_charges_e": {"Y": 1.68, "Pd": -1.11, "Ga": -1.02, "Al": 1.48}, "mean_basin_volumes_Å3": {"Y": 16.2, "Pd": 22.2, "Ga": 21.3, "Al": 9.5}}, "ground_state": {"method": "r²SCAN", "program": "our DFT code", "energy_above_hull_meV_per_atom": 77, "magnetic_order": "none"}, "run_times": {"this_property": ["Our DFT code, r²SCAN single point with Bader charges (5 atoms, 972 k-points): 15 s on 4 vCPUs (AMD EPYC)."]}}